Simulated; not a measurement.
{"material": "amorphous Si₅₅Al₄₅ oxynitride with 42% N", "family": "silicate glasses and oxynitrides", "design": {"base": "Si", "second": "Al", "second_percent": 45, "third": null, "third_percent": 0, "fourth": null, "fourth_percent": 0, "nitrogen": 42}, "nominal_atomic_percent": {"Al": 18.24, "N": 24.97, "O": 34.49, "Si": 22.29}, "method": "One cell of this glass, which learned potentials quenched from the melt and DFT then relaxed. One cell's values scatter about the glass's. Springs kept the hot anions from pairing. So fast a quench leaves more disorder than a real glass has, and the composition may really crystallise or unmix. VASP then calculated the cells in r²SCAN+rVV10 at one k-point, without spin. A cell counts as relaxed if no force is over 0.15 eV/Å. A learned potential proposes how the ions follow a strain or a field, and directions in which it slides are pinned. That can leave one cell's modulus a fifth too high. The moduli are Voigt's averages, an upper bound. Neighbours are counted within 1.32 times the cation's usual distance to its three nearest anions, and their means are over the cations. The mean bond length averages each kind of bond's median. The formation energy is from the elements' crystals and molecules, whose runs had their own cutoff and k-meshes, with no correction. The electrons' responses are plain r²SCAN's. The spectrum is of independent electrons on a finer mesh, with the empty bands raised by HSE06's shift. Tauc's line is fitted where α is 30,000 to 200,000 per cm, and no gap is given where it ends well below the cells' lowest transitions. The index is at 633 nm, from ε∞ in a finite field, with that spectrum's dispersion.", "check_against_measurements": {"summary": "Against measurements on dense films and bulk glasses of oxides and oxynitrides, this method's mean error, and its root-mean-square error in a change, were: density 1% low and 5% (45 cases); Young's modulus 18% low and 21% (29 cases); index 1% high and 3% (34 cases); dielectric constant κ 3% low and 37% (76 cases); Tauc gap 13% low and 23% (31 cases, and 1 with no value). Over amorphous materials of all sorts, they were 1% high and 2% for 50 bond lengths, and 1% high and 13% for 53 coordination numbers. No formation energy or thermal conductivity was compared.", "properties": {"density": {"bar": "met", "least_change_taken_as_resolved": "12%"}, "Young's modulus": {"bar": "missed, with an error in a change of 21% (23% among films), against a bar of 11% and 64% for predicting no change", "least_change_taken_as_resolved": "26%"}, "refractive index": {"bar": "missed, with an error in a change of 4.1% among films, against a bar of 3.5% and 19% for predicting no change", "least_change_taken_as_resolved": "7%"}, "dielectric constant κ": {"bar": "missed, with an error in a change of 37% (45% among films), against a bar of 15% and 90% for predicting no change", "least_change_taken_as_resolved": "45%"}, "Tauc gap": {"bar": "missed, with an error in a change of 23%, against a bar of 9% and 39% for predicting no change", "least_change_taken_as_resolved": "26%"}, "mean bond length": {"bar": "missed, with an error in a change of 2.7% among films, against a bar of 2% and 22% for predicting no change", "least_change_taken_as_resolved": "4%"}, "mean coordination number": {"bar": "missed, with an error in a change of 13% (15% among films), against a bar of 10% and 69% for predicting no change", "least_change_taken_as_resolved": "17%"}}}, "atoms_in_the_cell": {"Al": 17, "N": 25, "O": 34, "Si": 23}, "density_g_per_cm3": 2.872, "youngs_modulus_gpa": 154.563, "mean_coordination": 4.15, "mean_bond_length_angstrom": 1.769, "formation_energy_ev_per_atom": -2.173, "static_dielectric_constant": 7.296, "refractive_index": 1.78, "tauc_gap_ev": 4.896, "bulk_modulus_gpa": 116.587, "shear_modulus_gpa": 60.421, "electronic_dielectric_constant": 3.101, "hse06_gap_between_levels_at_gamma_ev": 4.329, "failures": [], "structure_from_the_learned_potential": {"cubic_cell_side_angstrom": 10.5, "positions_angstrom": {"Al": [[6.107, 7.248, 10.264], [5.046, 5.029, 1.262], [9.153, 6.103, 7.833], [5.587, 8.731, 8.167], [5.207, 6.423, 6.645], [5.853, 2.843, 9.91], [7.966, 0.623, 3.674], [7.219, 6.495, 2.148], [2.478, 5.948, 1.597], [6.419, 9.679, 1.742], [8.001, 5.824, 5.298], [0.061, 9.75, 5.358], [0.532, 4.176, 9.909], [3.678, 4.37, 9.092], [2.637, 1.822, 9.268], [0.038, 6.973, 10.181], [1.079, 0.854, 1.844]], "N": [[0.0, 8.505, 4.012], [2.475, 7.628, 2.487], [0.779, 5.515, 0.904], [4.454, 8.059, 9.576], [9.981, 2.62, 9.496], [6.894, 5.886, 6.8], [9.605, 5.931, 6.108], [2.855, 10.347, 9.603], [5.459, 3.249, 3.943], [8.635, 9.984, 5.146], [1.687, 7.689, 9.464], [1.359, 2.275, 2.973], [4.29, 5.541, 5.307], [7.976, 10.079, 7.864], [9.963, 0.494, 1.11], [7.287, 1.922, 9.308], [3.61, 6.043, 7.795], [0.098, 10.18, 9.103], [8.156, 9.509, 2.658], [3.632, 5.665, 0.049], [2.269, 10.376, 2.841], [0.689, 5.838, 3.719], [4.573, 9.643, 1.378], [2.405, 7.531, 5.375], [5.528, 10.305, 9.153]], "O": [[6.121, 3.236, 6.67], [3.273, 1.633, 4.953], [9.336, 7.691, 8.743], [4.974, 8.208, 6.503], [7.814, 7.248, 4.172], [5.728, 3.267, 1.187], [6.776, 7.609, 8.728], [7.668, 10.018, 0.211], [7.748, 4.161, 4.781], [7.091, 1.404, 5.239], [4.287, 9.044, 4.018], [1.635, 5.002, 6.204], [5.854, 5.668, 2.939], [9.267, 1.672, 3.64], [2.046, 3.718, 9.179], [10.178, 5.505, 9.131], [3.929, 1.829, 2.365], [9.796, 3.832, 2.451], [3.205, 9.975, 6.375], [6.586, 7.947, 1.342], [10.419, 8.93, 6.857], [2.484, 1.711, 7.542], [3.658, 4.825, 2.55], [6.496, 5.712, 0.533], [1.471, 1.605, 0.177], [8.196, 4.166, 8.163], [8.884, 6.16, 2.055], [5.663, 4.371, 8.896], [4.171, 2.621, 9.612], [8.854, 1.866, 7.041], [0.974, 0.657, 5.599], [6.494, 1.01, 2.567], [9.833, 8.265, 0.713], [10.483, 3.537, 4.992]], "Si": [[6.659, 3.052, 5.143], [10.386, 2.79, 3.562], [7.13, 0.236, 9.272], [9.071, 9.586, 1.163], [8.79, 8.581, 4.005], [4.292, 9.685, 10.196], [1.584, 9.359, 9.316], [10.254, 5.365, 2.289], [4.727, 4.85, 3.85], [3.244, 6.911, 9.333], [1.358, 7.448, 3.845], [2.74, 1.444, 3.434], [0.288, 5.087, 5.284], [2.845, 6.017, 6.15], [8.132, 0.557, 6.381], [10.476, 1.134, 10.126], [6.677, 4.439, 7.604], [5.433, 2.289, 2.533], [9.512, 9.192, 8.125], [3.671, 8.72, 5.489], [2.441, 0.933, 6.181], [8.646, 2.609, 8.507], [3.388, 9.131, 2.569]]}}, "structure_relaxed_by_dft": {"cubic_cell_side_angstrom": 10.494, "positions_angstrom": {"Al": [[6.112, 7.231, 10.255], [5.043, 5.024, 1.264], [9.122, 6.077, 7.841], [5.591, 8.736, 8.165], [5.201, 6.427, 6.647], [5.859, 2.846, 9.909], [7.957, 0.612, 3.672], [7.215, 6.487, 2.152], [2.482, 5.943, 1.599], [6.415, 9.667, 1.737], [7.994, 5.821, 5.296], [0.064, 9.738, 5.354], [0.536, 4.177, 9.911], [3.686, 4.366, 9.088], [2.637, 1.829, 9.267], [0.034, 6.97, 10.169], [1.082, 0.857, 1.842]], "N": [[0.005, 8.502, 4.001], [2.481, 7.62, 2.483], [0.791, 5.515, 0.902], [4.457, 8.056, 9.574], [9.988, 2.623, 9.481], [6.886, 5.883, 6.79], [9.596, 5.931, 6.114], [2.857, 10.345, 9.587], [5.451, 3.244, 3.942], [8.621, 9.965, 5.147], [1.689, 7.685, 9.466], [1.356, 2.275, 2.975], [4.284, 5.533, 5.312], [7.986, 10.08, 7.863], [9.959, 0.496, 1.106], [7.296, 1.929, 9.3], [3.603, 6.039, 7.796], [0.104, 10.174, 9.101], [8.153, 9.498, 2.654], [3.637, 5.665, 0.055], [2.27, 10.371, 2.84], [0.681, 5.832, 3.717], [4.572, 9.641, 1.377], [2.405, 7.521, 5.364], [5.532, 10.305, 9.147]], "O": [[6.122, 3.226, 6.667], [3.27, 1.638, 4.956], [9.339, 7.681, 8.736], [4.96, 8.213, 6.508], [7.805, 7.239, 4.156], [5.719, 3.259, 1.188], [6.773, 7.597, 8.713], [7.657, 10.024, 0.219], [7.737, 4.16, 4.77], [7.084, 1.396, 5.236], [4.288, 9.045, 4.02], [1.634, 4.985, 6.188], [5.837, 5.672, 2.936], [9.261, 1.655, 3.632], [2.054, 3.723, 9.192], [10.167, 5.497, 9.133], [3.923, 1.83, 2.365], [9.791, 3.827, 2.441], [3.178, 9.973, 6.367], [6.582, 7.937, 1.341], [10.43, 8.929, 6.856], [2.457, 1.717, 7.544], [3.649, 4.82, 2.551], [6.501, 5.696, 0.535], [1.481, 1.606, 0.182], [8.192, 4.18, 8.161], [8.88, 6.155, 2.041], [5.655, 4.371, 8.885], [4.178, 2.613, 9.608], [8.846, 1.877, 7.028], [0.957, 0.667, 5.584], [6.489, 1.002, 2.565], [9.827, 8.262, 0.709], [10.457, 3.535, 4.986]], "Si": [[6.652, 3.044, 5.137], [10.374, 2.783, 3.558], [7.131, 0.243, 9.264], [9.065, 9.585, 1.164], [8.79, 8.572, 3.997], [4.291, 9.685, 10.189], [1.589, 9.355, 9.31], [10.253, 5.36, 2.278], [4.718, 4.846, 3.853], [3.245, 6.909, 9.336], [1.359, 7.44, 3.839], [2.735, 1.445, 3.434], [0.276, 5.085, 5.283], [2.839, 6.006, 6.153], [8.133, 0.554, 6.375], [10.478, 1.137, 10.12], [6.669, 4.442, 7.594], [5.429, 2.285, 2.533], [9.513, 9.185, 8.121], [3.661, 8.717, 5.489], [2.423, 0.941, 6.178], [8.65, 2.617, 8.497], [3.389, 9.129, 2.565]]}}, "run_times": ["melt and quench on the learned potential PET-MAD-S 1.6 (with VASP's single points, to correct its pressure), 6 runs (99 to 101 atoms): 5,156 to 11,099 s each on 4 vCPUs (AMD EPYC).", "r²SCAN+rVV10 relaxation in VASP, 6 runs (99 to 101 atoms): 136 to 396 s each on 16 vCPUs (AMD EPYC, Intel Xeon).", "r²SCAN response to a field in VASP, 4 runs (99 to 101 atoms): 322 to 1,270 s each on 16 vCPUs (AMD EPYC, Intel Xeon).", "r²SCAN+rVV10 force constants in VASP, 4 runs (99 to 101 atoms): 338 to 612 s each on 16 vCPUs (AMD EPYC, Intel Xeon).", "r²SCAN+rVV10 elastic constants in VASP, 6 runs (99 to 101 atoms): 487 to 951 s each on 16 vCPUs (AMD EPYC, Intel Xeon).", "HSE06 levels in VASP, 4 runs (99 to 101 atoms): 89 to 156 s each on 16 vCPUs (AMD EPYC).", "r²SCAN optical spectrum in VASP, 4 runs (99 to 101 atoms): 279 to 694 s each on 16 vCPUs (AMD EPYC, Intel Xeon)."]}